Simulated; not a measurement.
{"formula": "Ta4Nb3Sn", "space_group": "P4/mmm", "property": "Mössbauer parameters", "of": {"nucleus": "119Sn"}, "method": {"name": "r²SCAN", "program": "dft", "known_error": "In our tests its isomer shifts missed 27 measured ones by 0.12 mm/s on average, and its splittings were typically a quarter off, and too large for tin(II)."}, "notes": ["The parameters are for atoms at rest. Velocities are for the γ ray of 23.87 keV. The splitting has the sign of eQVzz, for the excited level's tabulated quadrupole moment Q of −132 mb (Stone, IAEA, INDC(NDS)-0833, 2021).", "The isomer shift is against CaSnO₃ or SnO₂, from the density at the nucleus by a straight line that is fitted to the measured shifts of 27 sites. How well it ranks similar crystals hasn't been tested.", "Spin–orbit coupling is left out, which can move the gradients at and beside Ta and Sn. In our tests it moved some heavy elements' by next to nothing, and Bi's in Bi₂Se₃ by over half."], "values": {"sites": {"Sn": {"isomer_shift_mm_per_s": 1.32, "quadrupole_splitting_mm_per_s": -0.16, "Vzz_1e21_V_per_m2": 1.89, "asymmetry": 0, "Vzz_axis": "along c"}}}, "structure": {"cell": {"a": 4.719, "c": 6.629}, "sites": [["Ta", "4i", 0, 0.5, 0.2356], ["Nb", "1a", 0, 0, 0], ["Nb", "1b", 0, 0, 0.5], ["Nb", "1c", 0.5, 0.5, 0], ["Sn", "1d", 0.5, 0.5, 0.5]], "relaxed_in": "r²SCAN", "starting_structure": "a calculated one from the Alexandria database"}, "ground_state": {"method": "r²SCAN", "program": "dft", "energy_above_hull_meV_per_atom": 106, "magnetic_order": "none"}, "notes_on_the_results": {"notes": ["By Löwdin's projections, Sn's valence shell holds 1.24 s and 3.09 p electrons, of which the p orbital along the axis of Vzz holds 1.00 electrons, and the two across it 1.05 each on average. These counts move charge from anions to cations, so they compare only between sites with like neighbours, and to about 0.03 electron. In our tests an imbalance of under 0.2 electron followed the gradient poorly. In a few test crystals an s electron was worth about +3.6 mm/s of shift, and a p electron −0.4."]}, "run_times": {"this_property": ["r²SCAN single point with electric field gradients (8 atoms, 2,592 k-points): 12 s on 16 vCPUs (Intel Xeon).", "r²SCAN single point with electric field gradients (8 atoms, 1,280 k-points): 33 s on 4 vCPUs (Intel Xeon).", "r²SCAN single point (8 atoms, 576 k-points): 32 s on 4 vCPUs (Intel Xeon).", "Together these used 7.5 vCPU-minutes."]}}